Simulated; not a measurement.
{"series": "surface segregation, as the face changes (dopant: Se; crystal: Ge; cover: Cl)", "what_changes": "the face", "about": "These values are gathered from the members' own records, and the series may have further members that aren't given here. A pair of members is compared in the methods that have both. The methods disagree on it if two put it in opposite orders, each by more than any stated margin, and it's otherwise too close to tell if one is within that margin. Signs are counted likewise. A percentage is null where the mean size is within the margin. Agreement between methods doesn't show that they're right.", "quantities": [{"quantity": "the segregation energy from a deep layer to the lowest site in the second outermost layer of the atoms that it replaces, with any cover left in place, in eV", "methods_and_checks": ["Plane-wave PAW DFT on slabs in the DFT code, with no zero-point terms. The structures were relaxed with r²SCAN+rVV10, and any other method is a single point on those. This sort of step missed our check against measurements. Against 6 measured segregation enthalpies on Si(001) and Ge(001), r²SCAN+rVV10 was off by 0.29 eV on average (53% of their mean size), and too low in 4. On the same structures the error was 0.30 eV (53%) in HSE06-D3(BJ), 0.26 eV (47%) in rev-vdW-DF2, 0.28 eV (51%) in RPBE. Of 9 differences over 0.3 eV between those cases, r²SCAN+rVV10 had the right sign in 8, and was off by 0.39 eV (72%) on average. The references are all one laboratory's, from growth that may not have reached equilibrium, and no compound was checked. RPBE has no dispersion term, so can put a state that dispersion binds, as it does a large adsorbed molecule, far too high. The methods' agreement is therefore also counted without it. "], "members": [{"member": "(001)-2×1, in a cell of four dimers", "note": "Its own record lists a doubt.", "r²SCAN+rVV10": -0.43, "HSE06-D3(BJ)": -0.47, "rev-vdW-DF2": -0.39, "RPBE": -0.41}, {"member": "(110)", "note": "Its own record lists a doubt.", "r²SCAN+rVV10": -0.97, "HSE06-D3(BJ)": -1.04, "rev-vdW-DF2": -1.19, "RPBE": -1.28}], "agreement": {"margin": 0.03, "all methods but RPBE": {"on_each_member's_sign": {"agree": 2, "disagree": 0}, "on_each_pair's_order": {"agree": 1, "disagree": 0}}, "all methods": {"on_each_member's_sign": {"agree": 2, "disagree": 0}, "on_each_pair's_order": {"agree": 1, "disagree": 0}}, "HSE06-D3(BJ) against r²SCAN+rVV10": {"on_each_member's_sign": {"agree": 2, "disagree": 0}, "on_each_pair's_order": {"agree": 1, "disagree": 0}, "mean_difference": -0.055, "mean_absolute_difference_as_percent_of_the_mean_size": 7.9, "mean_absolute_difference_in_changes_between_members_as_percent_of_their_mean_size": 5.6}, "rev-vdW-DF2 against r²SCAN+rVV10": {"on_each_member's_sign": {"agree": 2, "disagree": 0}, "on_each_pair's_order": {"agree": 1, "disagree": 0}, "mean_difference": -0.09, "mean_absolute_difference_as_percent_of_the_mean_size": 18.6, "mean_absolute_difference_in_changes_between_members_as_percent_of_their_mean_size": 48.1}, "RPBE against r²SCAN+rVV10": {"on_each_member's_sign": {"agree": 2, "disagree": 0}, "on_each_pair's_order": {"agree": 1, "disagree": 0}, "mean_difference": -0.145, "mean_absolute_difference_as_percent_of_the_mean_size": 23.6, "mean_absolute_difference_in_changes_between_members_as_percent_of_their_mean_size": 61.1}}}, {"quantity": "the segregation energy from a deep layer to a bare top site, whose covering atom goes to the gas as half a molecule, in eV", "methods_and_checks": ["Plane-wave PAW DFT on slabs in the DFT code, with no zero-point terms. The structures were relaxed with r²SCAN+rVV10, and any other method is a single point on those. This sort of step missed our check against measurements. Against 6 measured segregation enthalpies on Si(001) and Ge(001), r²SCAN+rVV10 was off by 0.29 eV on average (53% of their mean size), and too low in 4. On the same structures the error was 0.30 eV (53%) in HSE06-D3(BJ), 0.26 eV (47%) in rev-vdW-DF2, 0.28 eV (51%) in RPBE. Of 9 differences over 0.3 eV between those cases, r²SCAN+rVV10 had the right sign in 8, and was off by 0.39 eV (72%) on average. The references are all one laboratory's, from growth that may not have reached equilibrium, and no compound was checked. RPBE has no dispersion term, so can put a state that dispersion binds, as it does a large adsorbed molecule, far too high. The methods' agreement is therefore also counted without it. "], "members": [{"member": "(001)-2×1, in a cell of four dimers", "note": "Its own record lists a doubt.", "r²SCAN+rVV10": 0.14, "HSE06-D3(BJ)": 0.11, "rev-vdW-DF2": 0.14, "RPBE": -0.18}, {"member": "(110)", "note": "Its own record lists a doubt. The program warned of one of its states in HSE06-D3(BJ).", "r²SCAN+rVV10": -0.12, "HSE06-D3(BJ)": -0.13, "rev-vdW-DF2": -0.3, "RPBE": -0.89}], "agreement": {"margin": 0.03, "all methods but RPBE": {"on_each_member's_sign": {"agree": 2, "disagree": 0}, "on_each_pair's_order": {"agree": 1, "disagree": 0}}, "all methods": {"on_each_member's_sign": {"agree": 1, "disagree": 1}, "on_each_pair's_order": {"agree": 1, "disagree": 0}}, "HSE06-D3(BJ) against r²SCAN+rVV10": {"on_each_member's_sign": {"agree": 2, "disagree": 0}, "on_each_pair's_order": {"agree": 1, "disagree": 0}, "mean_difference": -0.02, "mean_absolute_difference_as_percent_of_the_mean_size": 15.4, "mean_absolute_difference_in_changes_between_members_as_percent_of_their_mean_size": 7.7}, "rev-vdW-DF2 against r²SCAN+rVV10": {"on_each_member's_sign": {"agree": 2, "disagree": 0}, "on_each_pair's_order": {"agree": 1, "disagree": 0}, "mean_difference": -0.09, "mean_absolute_difference_as_percent_of_the_mean_size": 69.2, "mean_absolute_difference_in_changes_between_members_as_percent_of_their_mean_size": 69.2}, "RPBE against r²SCAN+rVV10": {"on_each_member's_sign": {"agree": 1, "disagree": 1}, "on_each_pair's_order": {"agree": 1, "disagree": 0}, "mean_difference": -0.545, "mean_absolute_difference_as_percent_of_the_mean_size": 419.2, "mean_absolute_difference_in_changes_between_members_as_percent_of_their_mean_size": 173.1}}}]}